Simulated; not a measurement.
{"formula": "SrCaMg2Bi4", "space_group": "I4mm", "property": "relaxed structure and formation energy", "method": {"name": "r²SCAN+rVV10", "program": "our DFT code"}, "notes": ["A learned potential took the relaxation's first steps, and DFT finished it. No distortion of lower symmetry was looked for, except any that an order of spins or orbitals brings, so the crystal may be unstable against one.", "The hull is built from a list of measured and predicted phases of these elements, in the same method. Most of those were relaxed by a learned potential and then loosely by DFT, which in a few left the potential's cell as it was.", "Without spin–orbit coupling, which lowers free atoms of Tl, Pb, Bi and Po, the cohesive energy is too high.", "The states at the Fermi level are averaged over about 0.1 eV.", "A label such as Bi1 counts that element's sites, in the structure's order.", "Our list of phases has no other structure of this formula, so none was compared."], "structure": {"cell": {"a": 4.561, "c": 23.419}, "sites": [["Sr", "2a", 0, 0, 0], ["Ca", "2a", 0, 0, 0.2209], ["Mg", "4b", 0, 0.5, 0.3581], ["Bi", "2a", 0, 0, 0.4385], ["Bi", "2a", 0, 0, 0.7771], ["Bi", "4b", 0, 0.5, 0.1144]], "relaxed_in": "r²SCAN+rVV10", "before_relaxation": {"source": "a calculated one from the Open Quantum Materials Database", "space_group": "I4mm", "cell": {"a": 4.614, "c": 22.976}, "sites": [["Sr", "2a", 0, 0, 0], ["Ca", "2a", 0, 0, 0.2267], ["Mg", "4b", 0, 0.5, 0.3605], ["Bi", "2a", 0, 0, 0.4433], ["Bi", "2a", 0, 0, 0.7768], ["Bi", "4b", 0, 0.5, 0.1173]]}}, "values": {"formation_energy_eV_per_atom": -0.685, "energy_above_hull_meV_per_atom": 27, "cohesive_energy_eV_per_atom": 2.93, "band_gap_eV": 0.0, "states_at_fermi_level_per_eV_per_atom": 0.22, "unenhanced_sommerfeld_coefficient_mJ_per_K2_per_mol_of_atoms": 0.53, "density_g_per_cm3": 6.9, "volume_Å3_per_atom": 30.45, "magnetic_order": "none", "formation_energy_with_spin_orbit_eV_per_atom": -0.668, "band_gap_with_spin_orbit_eV": 0.0, "states_at_fermi_level_with_spin_orbit_per_eV_per_atom": null, "dimensions_of_bonding": 3, "is_polar": true, "nearest_neighbours_Å": {"Mg–Bi": 2.96, "Bi–Bi": 3.23, "Ca–Bi": 3.38, "Sr–Bi": 3.52}, "neighbours": {"Sr": "8 Bi (4 at 3.52 and 4 at 3.53 Å) and 4 Mg at 4.03 Å", "Ca": "8 Bi (4 at 3.38 and 4 at 3.48 Å) and 4 Mg at 3.94 Å", "Mg": "4 Bi (2 at 2.96 and 2 at 2.97 Å), 4 Mg at 3.23 Å, 2 Ca at 3.94 Å and 2 Sr at 4.03 Å", "Bi1": "4 Mg at 2.96 Å and 4 Sr at 3.53 Å", "Bi2": "4 Mg at 2.97 Å and 4 Ca at 3.48 Å", "Bi3": "4 Bi at 3.23 Å, 2 Ca at 3.38 Å and 2 Sr at 3.52 Å"}, "lowest_mixture_of_other_formulas": [{"formula": "SrMg2Bi2", "space_group": "P-3m1", "share_of_atoms": 0.625, "formation_energy_eV_per_atom": -0.753, "structure_is_from": "the Materials Project"}, {"formula": "CaBi2", "space_group": "Cmcm", "share_of_atoms": 0.375, "formation_energy_eV_per_atom": -0.641, "structure_is_from": "the Materials Project"}], "energy_above_that_mixture_meV_per_atom": 27}, "notes_on_the_results": {"notes": ["The values with spin–orbit coupling rest on a further run, with no atom moved. All the others leave it out. In our tests on six compounds, our DFT code and VASP differed by 0.01 eV per atom on average in the coupling's effect on the formation energy. Its states at the Fermi level have no value with spin–orbit coupling, since the further runs, on their own k-points, don't agree well enough with the ground state.", "The formation energy is relative to fcc Sr (ferromagnetic in r²SCAN+rVV10, unlike the real metal; the moments lower that metal by about 8 meV per Sr atom), fcc Ca, hcp Mg and rhombohedral Bi.", "No moments survive from a start with parallel spins.", "It has no gap, as the valence and conduction bands overlap, by at least 0.27 eV.", "With spin–orbit coupling it has no gap, as the valence and conduction bands overlap by at least 0.04 eV. Without it there is none, as they overlap by at least 0.27 eV. The two overlaps come from different k-points, so a change in them needn't all be the coupling's."], "on_the_method": {"known_error": "On compounds with a large volume per atom in our tests, it missed measured formation enthalpies by 0.06 eV per atom and volumes by 1.7% on average. Its competing phases and elements may have used any of our builds. Put on one zero, their energies agreed within 0.13 meV per atom in nine of ten, but about one magnetic run in fifty ended in another state."}}, "run_times": {"relaxation_and_ground_state": ["The learned potential PET-MAD, first guess at the structure, which DFT may not use (8 atoms): 14 s on 4 vCPUs (AMD EPYC).", "Our DFT code, r²SCAN+rVV10 single point, 4 runs (8 atoms): from 11 s (128 k-points, light settings) to 23 s (512 k-points) on 4 vCPUs (AMD EPYC), summing to 64 s.", "Our DFT code, r²SCAN+rVV10 relaxation (8 atoms, 144 k-points, 5 steps): 12 s on 16 vCPUs (AMD EPYC).", "Our DFT code, r²SCAN+rVV10 single point with band energies, 3 runs (8 atoms, 243 k-points): from 11 s (bands at 64 k-points) to 19 s (bands at 315 k-points) on 16 vCPUs (AMD EPYC), summing to 42 s.", "Our DFT code, r²SCAN+rVV10 single point with band energies (8 atoms, 243 k-points, bands at 15 k-points): 18 s on 4 vCPUs (AMD EPYC).", "Our DFT code, r²SCAN+rVV10 single point with density of states (8 atoms, 147 k-points, 1,176-point k-mesh for the density of states): 13 s on 16 vCPUs (AMD EPYC).", "Our DFT code, r²SCAN+rVV10+SOC single point with density of states (8 atoms, 147 k-points, 1,176-point k-mesh for the density of states): 98 s on 16 vCPUs (AMD EPYC).", "Our DFT code, r²SCAN+rVV10+SOC single point with band energies (8 atoms, 147 k-points, bands at 12 k-points): 13 s on 16 vCPUs (AMD EPYC).", "Together these used 54 vCPU-minutes."]}}